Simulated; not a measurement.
{"material": "Al0.75Sc0.25N with Ga on 50% of the cation sites, stress-free", "series": ["Wurtzites with 24 Ga on cation sites, in a cell of 48 formula units, stress-free: the host changes", "Al0.75Sc0.25N with n Ga on cation sites, in a cell of 48 formula units, stress-free: the number n changes"], "method": "Plane-wave PAW DFT in our DFT code, with static nuclei, in a neutral periodic cell of 48 formula units, Ga24Sc12Al12N48. Structures were searched with the learned potential PET-MAD, which also proposed the steps, and relaxed on r²SCAN+rVV10's forces at the k-point (¼, ¼, ¼). Values in r²SCAN, PBEsol and LDA are each relaxed again in that functional, on its own lattice, and HSE06's are single points on the r²SCAN+rVV10 structures. Energies, gaps and charges are taken on four k-points that include Γ, after a search for lower electronic states, which also tries spin in the main method, and in the others if the gap is narrow. A gap is between the last filled and the first empty level there, a defect's included. The smooth cutoff is centred at 570 eV, or 510 eV in HSE06. The cell's size and c/a are free, and it keeps its hexagonal or cubic shape. The cations are in one fixed quasi-random arrangement. Coordinations are Hoppe's effective ones, with their weighted bond lengths. The layered structure is the wurtzite's own cell, relaxed with each column's mean buckling held at zero, so it needn't be a minimum. Rock salt and zinc blende have a quasi-random arrangement of their own. Two cells' levels are lined up by the mean electrostatic potential at their N atoms. There is no vibrational, surface or interface energy.", "known_errors": ["The checks against measurements give mean differences, for r²SCAN+rVV10 unless another method is named. Our marks were set beforehand. A value's is in brackets, and changes between compositions or stresses have to be within 50% of their size, with 80% going the right way.", "The lattice constant a, against AlScN and GaScN films: 0.8% off on 13 values (mark 1%); the changes are 31% off; 9 of 9 go the right way. This met our marks.", "The ratio c/a, against AlScN, AlBN, GaScN and ZnMgO films: 0.9% off on 20 values (mark 1.5%); the changes are 33% off; 12 of 12 go the right way. This met our marks.", "The HSE06 gap, against AlScN, AlBN, AlYN and ZnMgO films: 12% off on 13 values (mark 10%); the changes are 39% off; 7 of 8 go the right way. This missed our marks.", "The dopant's share past which rock salt is lower than wurtzite, against where it first appears in films: 33% off on 4 values (mark 25%). This missed our marks. It's 49% against 35 to 40% in AlScN, 37% against 58% in ZnMgO, and 19% against 30% in AlCrN.", "Other dopants weren't checked, nor the effects of vacancies or strain.", "VASP's r²SCAN+rVV10 differs by 1% on 7 energies (of 339 meV per formula unit on average).", "In undoped crystals, on 33 energies (of 350 meV per formula unit on average), the differences from the RPA are 3% for r²SCAN+rVV10, 5% for r²SCAN, 9% for PBEsol, 6% for LDA and 4% for HSE06.", "A doped cell's stress-free phases are searched twice, the second time harder. So a lower form may remain.", "Another quasi-random arrangement of the dopants changed 36 energies between phases by 5% on average, and 27 meV per formula unit at most."], "energy_over_the_wurtzite_phase_meV_per_formula_unit": {"layered hexagonal (held flat)": {"r²SCAN+rVV10": 235.4, "r²SCAN": 246.5, "PBEsol": 208.1, "LDA": 208.4, "HSE06": 240.1, "methods_agree_on_the_sign": "yes"}, "rock salt": {"r²SCAN+rVV10": 383.1, "r²SCAN": 435.5, "PBEsol": 336.4, "LDA": 327.7, "HSE06": 425.4, "methods_agree_on_the_sign": "yes"}, "zinc blende": {"r²SCAN+rVV10": 66.6, "r²SCAN": 66.1, "PBEsol": 60.5, "LDA": 61.6, "HSE06": 71.0, "methods_agree_on_the_sign": "yes"}}, "lowest_of_these": {"r²SCAN+rVV10": "wurtzite", "r²SCAN": "wurtzite", "PBEsol": "wurtzite", "LDA": "wurtzite", "HSE06": "wurtzite"}, "changes": {"from": "AlN with Sc on 25% of the cation sites, stress-free", "the layered hexagonal (held flat) phase's energy over the wurtzite phase's, in meV per formula unit": {"r²SCAN+rVV10": 123.8, "r²SCAN": 124.2, "PBEsol": 133.3, "LDA": 142.0, "HSE06": 130.4, "methods_agree_on_the_sign": "yes"}, "the rock salt phase's energy over the wurtzite phase's, in meV per formula unit": {"r²SCAN+rVV10": 225.4, "r²SCAN": 233.1, "PBEsol": 261.9, "LDA": 274.3, "HSE06": 265.1, "methods_agree_on_the_sign": "yes"}, "the zinc blende phase's energy over the wurtzite phase's, in meV per formula unit": {"r²SCAN+rVV10": -33.2, "r²SCAN": -32.8, "PBEsol": -32.9, "LDA": -34.9, "HSE06": -32.7, "methods_agree_on_the_sign": "yes"}, "the wurtzite phase's gap, in eV": {"r²SCAN+rVV10": -0.63, "r²SCAN": -0.66, "PBEsol": -0.63, "LDA": -0.39, "HSE06": -0.7, "methods_agree_on_the_sign": "yes"}, "the wurtzite phase's last filled and first empty levels, in eV": {"HSE06": [0.6, -0.1]}}, "phases": {"wurtzite": {"search": "PET-MAD relaxed 51 starts, of which 51 kept this phase, and r²SCAN+rVV10 refined 2.", "r²SCAN+rVV10": {"a_A": 3.248, "c_A": 5.139, "c_over_a": 1.582, "mean_u": 0.385, "least_and_most_buckling_of_a_column_A": [0.42, 0.69], "volume_per_cation_site_A3": 23.48, "by_element": {"Ga": {"coordination": 4.0, "bond_A": 1.955, "bader_charge_e": 1.65}, "Al": {"coordination": 4.0, "bond_A": 1.901, "bader_charge_e": 2.49}, "Sc": {"coordination": 4.0, "bond_A": 2.074, "bader_charge_e": 1.89}, "N": {"coordination": 3.9, "bond_A": 1.96, "bader_charge_e": -1.92}}}, "r²SCAN": {"a_A": 3.254, "c_A": 5.152}, "PBEsol": {"a_A": 3.251, "c_A": 5.142}, "LDA": {"a_A": 3.223, "c_A": 5.094}, "gap_eV": {"r²SCAN+rVV10": 3.3, "r²SCAN": 3.31, "PBEsol": 2.8, "LDA": 3.01, "HSE06": 4.11}}, "layered hexagonal (held flat)": {"r²SCAN+rVV10": {"a_A": 3.408, "c_A": 4.46, "c_over_a": 1.309, "mean_u": 0.5, "least_and_most_buckling_of_a_column_A": [0.0, 0.0], "volume_per_cation_site_A3": 22.43, "by_element": {"Ga": {"coordination": 4.1, "bond_A": 1.992, "bader_charge_e": 1.69}, "Al": {"coordination": 4.3, "bond_A": 1.963, "bader_charge_e": 2.51}, "Sc": {"coordination": 4.7, "bond_A": 2.116, "bader_charge_e": 1.89}, "N": {"coordination": 4.2, "bond_A": 2.012, "bader_charge_e": -1.95}}}, "r²SCAN": {"a_A": 3.412, "c_A": 4.478}, "PBEsol": {"a_A": 3.413, "c_A": 4.456}, "LDA": {"a_A": 3.385, "c_A": 4.41}, "gap_eV": {"r²SCAN+rVV10": 2.43, "r²SCAN": 2.43, "PBEsol": 1.96, "LDA": 2.09, "HSE06": 3.19}, "last_filled_and_first_empty_levels'_shifts_from_the_wurtzite_phase_eV": {"HSE06": [0.97, 0.05]}}, "rock salt": {"search": "PET-MAD relaxed 51 starts, of which 51 kept this phase, and r²SCAN+rVV10 refined 2.", "r²SCAN+rVV10": {"a_A": 4.251, "volume_per_cation_site_A3": 19.2, "by_element": {"Ga": {"coordination": 5.9, "bond_A": 2.115, "bader_charge_e": 1.72}, "Sc": {"coordination": 5.9, "bond_A": 2.181, "bader_charge_e": 1.92}, "Al": {"coordination": 5.9, "bond_A": 2.071, "bader_charge_e": 2.52}, "N": {"coordination": 5.9, "bond_A": 2.117, "bader_charge_e": -1.97}}}, "r²SCAN": {"a_A": 4.258}, "PBEsol": {"a_A": 4.253}, "LDA": {"a_A": 4.216}, "gap_eV": {"r²SCAN+rVV10": 2.55, "r²SCAN": 2.56, "PBEsol": 2.07, "LDA": 2.06, "HSE06": 3.36}, "last_filled_and_first_empty_levels'_shifts_from_the_wurtzite_phase_eV": {"HSE06": [0.68, -0.06]}}, "zinc blende": {"search": "PET-MAD relaxed 51 starts, of which 51 kept this phase, and r²SCAN+rVV10 refined 2.", "r²SCAN+rVV10": {"a_A": 4.552, "volume_per_cation_site_A3": 23.58, "by_element": {"Ga": {"coordination": 4.0, "bond_A": 1.959, "bader_charge_e": 1.62}, "Sc": {"coordination": 4.0, "bond_A": 2.067, "bader_charge_e": 1.88}, "Al": {"coordination": 4.0, "bond_A": 1.906, "bader_charge_e": 2.49}, "N": {"coordination": 3.9, "bond_A": 1.963, "bader_charge_e": -1.9}}}, "r²SCAN": {"a_A": 4.56}, "PBEsol": {"a_A": 4.555}, "LDA": {"a_A": 4.515}, "gap_eV": {"r²SCAN+rVV10": 3.3, "r²SCAN": 3.31, "PBEsol": 2.8, "LDA": 2.99, "HSE06": 4.13}, "last_filled_and_first_empty_levels'_shifts_from_the_wurtzite_phase_eV": {"HSE06": [-0.2, -0.19]}}}, "r²SCAN+rVV10_structure_of_the_wurtzite_phase": {"cell_A": [[9.745, 0.0, 0.0], [0.0, 11.253, 0.0], [0.0, 0.0, 10.278]], "fractional_positions": {"Ga": "0.9994 0.0014 0.0004; 0.1620 0.2533 0.0032; 0.9958 0.0002 0.5022; 0.1559 0.2539 0.4993; 0.9958 0.1668 0.7518; 0.1602 0.4171 0.7546; 0.0026 0.6694 0.2514; 0.9970 0.4997 0.5016; 0.9933 0.6662 0.7493; 0.3291 0.1716 0.2588; 0.5012 0.4104 0.2550; 0.5080 0.2481 0.5008; 0.5050 0.9195 0.2549; 0.5020 0.9137 0.7475; 0.8358 0.2485 0.0038; 0.6727 0.9973 0.5041; 0.8342 0.2493 0.5013; 0.6747 0.1639 0.7497; 0.8379 0.4166 0.7547; 0.6664 0.5035 0.9987; 0.8381 0.9192 0.2508; 0.6747 0.5027 0.5043; 0.8340 0.7504 0.5021; 0.6748 0.6720 0.7540", "Al": "0.9990 0.1633 0.2510; 0.1626 0.4139 0.2463; 0.0006 0.5003 0.0001; 0.1574 0.9182 0.2568; 0.1592 0.7529 0.5036; 0.1593 0.9176 0.7465; 0.3332 0.4987 0.0060; 0.5011 0.7480 0.9981; 0.5071 0.7506 0.5038; 0.6693 0.1613 0.2562; 0.8372 0.7484 0.9978; 0.8400 0.9154 0.7504", "Sc": "0.1576 0.7496 0.9937; 0.3288 0.9991 0.0057; 0.5017 0.2539 0.0024; 0.3322 0.9945 0.4847; 0.3276 0.1639 0.7391; 0.5045 0.4185 0.7435; 0.3318 0.6715 0.2452; 0.3281 0.4986 0.4888; 0.3322 0.6691 0.7442; 0.6722 0.9940 0.9941; 0.8368 0.4130 0.2438; 0.6699 0.6710 0.2440", "N": "0.0043 0.0040 0.1923; 0.1585 0.2504 0.1951; 0.9973 0.1638 0.4363; 0.1508 0.4133 0.4292; 0.9978 0.0006 0.6925; 0.1509 0.2562 0.6883; 0.9991 0.1679 0.9420; 0.1657 0.4218 0.9465; 0.0131 0.5056 0.1835; 0.1593 0.7625 0.1940; 0.0015 0.6663 0.4433; 0.1497 0.9090 0.4391; 0.9991 0.5014 0.6919; 0.1523 0.7574 0.6908; 0.9845 0.6559 0.9382; 0.1579 0.9222 0.9298; 0.3262 0.9998 0.2173; 0.5048 0.2421 0.2058; 0.3306 0.1788 0.4511; 0.5131 0.4141 0.4472; 0.3278 0.9848 0.6897; 0.5114 0.2420 0.6907; 0.3248 0.1721 0.9420; 0.4962 0.4284 0.9446; 0.3300 0.4868 0.1957; 0.5003 0.7620 0.1809; 0.3327 0.6831 0.4540; 0.5157 0.9082 0.4439; 0.3221 0.4949 0.6876; 0.5132 0.7507 0.6869; 0.3409 0.6602 0.9537; 0.4967 0.9050 0.9367; 0.6687 0.0029 0.1973; 0.8332 0.2341 0.1942; 0.6707 0.1623 0.4412; 0.8339 0.4157 0.4454; 0.6754 0.9959 0.6975; 0.8344 0.2516 0.6913; 0.6759 0.1692 0.9378; 0.8378 0.4168 0.9494; 0.6582 0.4956 0.1878; 0.8459 0.7569 0.1822; 0.6659 0.6675 0.4465; 0.8347 0.9152 0.4409; 0.6820 0.5084 0.6947; 0.8354 0.7565 0.6915; 0.6694 0.6727 0.9482; 0.8469 0.9060 0.9342"}}, "run_times": ["one phase's search with PET-MAD, and its r²SCAN+rVV10 relaxations in our DFT code, 6 runs (96 atoms): 66 to 209 s each on 8 vCPUs (AMD EPYC).", "one route's r²SCAN+rVV10 relaxations and elastic bands in our DFT code, with starts and steps from PET-MAD (96 atoms): 1,752 s on 8 vCPUs (Intel Xeon).", "r²SCAN+rVV10 single points in our DFT code, with a search for lower electronic states and Bader charges (96 atoms): 913 s on 8 vCPUs (Intel Xeon).", "the phases, bands and saddle relaxed again in r²SCAN, in our DFT code, with steps from PET-MAD (96 atoms): 662 s on 8 vCPUs (Intel Xeon).", "r²SCAN single points in our DFT code, with a search for lower electronic states (96 atoms): 426 s on 8 vCPUs (AMD EPYC).", "the phases, bands and saddle relaxed again in PBEsol, in our DFT code, with steps from PET-MAD (96 atoms): 483 s on 8 vCPUs (AMD EPYC).", "PBEsol single points in our DFT code, with a search for lower electronic states (96 atoms): 93 s on 8 vCPUs (Intel Xeon).", "the phases, bands and saddle relaxed again in LDA, in our DFT code, with steps from PET-MAD (96 atoms): 378 s on 8 vCPUs (Intel Xeon).", "LDA single points in our DFT code, with a search for lower electronic states (96 atoms): 91 s on 8 vCPUs (Intel Xeon).", "HSE06 single points in our DFT code, with a search for lower electronic states (96 atoms): 1,076 s on 16 vCPUs (AMD EPYC)."]}